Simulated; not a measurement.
{"formula": "BiAlO3", "space_group": "R3m", "property": "elastic stiffness", "method": {"name": "r²SCAN, from the stresses under strains of about 1% with the atoms relaxed, at 0 K", "program": "dft", "known_error": "In our tests of r²SCAN on semiconductors and insulators without moments, the bulk modulus was typically 6% from the measured one (167 crystals), and the shear modulus 4%, mostly too high (57)."}, "notes": ["The constants are the independent ones, in Voigt's notation, with x along a and y in the plane of a and b.", "The first three moduli are a polycrystal's, as Hill's means of Reuss's and Voigt's bounds, and they give the sound speeds and the Debye temperature. The hydrostatic bulk modulus is a single crystal's, in the limit of zero pressure. The minimum conductivity is Cahill's estimate of what vibrations alone would carry in the same solid fully disordered, at high temperature, and isn't the crystal's.", "An elastically stable crystal can still have unstable vibrations.", "The values leave out spin–orbit coupling.", "The remaining notes are on the crystal's structure and ground state.", "A measured crystal that otherwise matches it is reported with a distortion to a lower symmetry, which the calculated one lacks.", "The measured crystal that matches it was made under high pressure, and may be only metastable at normal pressure.", "With spin–orbit coupling a gap in r²SCAN is usually too narrow, so it needn't be nearer the real one than the gap without."], "caution": "Some of these results are doubtful; see the notes after them.", "structure": {"cell": {"a": 5.375, "c": 6.728}, "sites": [["Bi", "3a", 0, 0, 0], ["Al", "3a", 0, 0, 0.4416], ["O", "9b", 0.161, 0.839, 0.2483]], "relaxed_in": "r²SCAN", "starting_structure": "a calculated one from the Open Quantum Materials Database"}, "values": {"bulk_modulus_GPa": 132, "shear_modulus_GPa": 66.1, "young_modulus_GPa": 170, "poisson_ratio": 0.28, "elastically_stable": true, "elastic_constants_GPa": {"C11": 306, "C12": 89.9, "C13": 31.9, "C33": 275, "C44": 40.8, "C14": -38.9}, "density_g_per_cm3": 8.4, "hydrostatic_bulk_modulus_GPa": 130, "bulk_modulus_bounds_GPa": [130, 133], "shear_modulus_bounds_GPa": [45.4, 86.8], "universal_anisotropy_index": 4.6, "bulk_over_shear_modulus": 1.99, "young_moduli_along_x_y_z_GPa": [208, 208, 269], "linear_compressibilities_along_x_y_z_per_TPa": [2.28, 2.28, 3.11], "longitudinal_sound_speed_km_per_s": 5.11, "transverse_sound_speed_km_per_s": 2.8, "mean_sound_speed_km_per_s": 3.13, "debye_temperature_K": 416, "minimum_lattice_thermal_conductivity_W_per_m_K": 1.2}, "measured": ["Measured on BiAlO3 (perovskite, R3c): density 8.201 g/cm³ (from unit-cell volume)."], "ground_state": {"method": "r²SCAN", "program": "dft", "energy_above_hull_meV_per_atom": 57, "magnetic_order": "none"}, "notes_on_the_results": {"notes": ["The crystal is so anisotropic that its polycrystal's shear modulus, and what follows from that, is only a rough guide.", "The remaining notes are on the crystal's structure and ground state.", "The crystal's relaxation began in space group Cm with 5 atoms in the primitive cell, and ended within 0.03 Å of the higher symmetry of space group R3m.", "Another structure of this formula, one built by analogy with a form of BiGaO₃, in space group Pcca, lies 10 meV per atom below the crystal.", "Without spin–orbit coupling, a wide gap in r²SCAN of an oxide of Bi is typically within about 10% of the measured edge of absorption."]}, "run_times": {"this_property": ["r²SCAN relaxation in a fixed cell for the elastic constants, 5 runs (5 atoms, 320 k-points): from 7 s (1 step) to 19 s (5 steps) on 4 vCPUs (AMD EPYC), summing to 68 s.", "r²SCAN relaxation in a fixed cell for the elastic constants, 4 runs (5 atoms, 320 k-points, 4 steps): 10 to 13 s each on 16 vCPUs (AMD EPYC), summing to 43 s.", "Together these used 16 vCPU-minutes."]}}